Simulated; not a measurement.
{"formula": "NaCeP4O12", "space_group": "P2_1/c", "property": "orbital make-up of the electronic states", "method": {"name": "r²SCAN+U (U = 1 eV on Ce), with Löwdin's projections of the states", "program": "dft", "known_error": "We haven't tested it with a U on an f shell, and without a U another choice of orbitals often changes a share by 10 to 60% of itself, and typically moves a centre by 0.1 eV, or by 0.3 for an early metal's d and 0.7 for a metal's p."}, "notes": ["The DFT code projects the states on free atoms' orbitals, made orthogonal by Löwdin's method, and our own script averages over energy, so counts and shares are approximate.", "A shell's centre is the mean energy of the middle 80% of its filled states, over all its element's atoms, and its marks are the means around their 10% and 90% points. Its count includes its share of the bonds, so a formally empty shell has one too.", "Energies are from the valence-band top, and states are counted down to −12 eV. A shell may have gaps between its marks, so its centre is a mean and needn't be a level. Weight in a distant band can pull a mark far out, and the centre too.", "The U lowers the filled states of the shell that it acts on and raises the empty ones, so these figures depend on its size.", "The shares of the highest filled and the lowest empty state are means over any states that are degenerate with them. Those within 0.3 eV can differ, since a flatter band nearby can outweigh that state.", "Most metals' empty p shells aren't projected on, so their neighbours' counts and shares take in part of that weight.", "The d shell of Ce is wide enough to take in part of the neighbours' states, so its weight in the filled states can be too high.", "These states are calculated without spin–orbit coupling, which would split Ce 4f.", "The remaining notes are on the crystal's structure and ground state.", "In our tests on UO₂, CeO₂ and CeF₃, the gap in r²SCAN+U was about 1 to 3 eV too narrow (against the measured gaps in Chen and Kaltsoyannis, J. Phys. Chem. C 126, 11426, 2022; Lukens et al., Chemical Science, 2023; and Itoh et al., Journal of Luminescence, 2009).", "r²SCAN+U can choose the wrong magnetic order, or give one to a crystal that really has none."], "caution": "Some of these results are doubtful; see the notes after them.", "values": {"filled_shells": {"Ce 5d": {"electrons_per_atom": 1.0, "centre_eV": -6.22, "lower_mark_eV": -8.4, "upper_mark_eV": -3.7}, "Ce 4f": {"electrons_per_atom": 1.2, "centre_eV": -0.22, "lower_mark_eV": -3.6, "upper_mark_eV": 0.0}, "P 3p": {"electrons_per_atom": 1.0, "centre_eV": -7.66, "lower_mark_eV": -11.1, "upper_mark_eV": -4.6}, "O 2p": {"electrons_per_atom": 4.8, "centre_eV": -5.35, "lower_mark_eV": -8.5, "upper_mark_eV": -3.4}}, "shares_within_0.3_eV_of_the_valence_band_top_percent": {"Ce 4f": 98, "O 2p": 1}, "shares_within_0.3_eV_of_the_conduction_band_bottom_percent": {"Ce 4f": 98, "O 2p": 1, "Ce 5d": 1}, "shares_of_the_highest_filled_state_percent": {"Ce 4f": 98, "O 2p": 2}, "shares_of_the_lowest_empty_state_percent": {"Ce 4f": 98, "O 2p": 1}, "other_spins_edge_below_the_valence_band_top_eV": 2.97, "other_spins_edge_above_the_conduction_band_bottom_eV": 0.88, "top_and_bottom_have_opposite_spins": false}, "structure": {"cell": {"a": 7.246, "b": 13.168, "c": 12.318, "beta": 125.43}, "sites": [["Na", "4e", 0.0626, 0.2213, 0.0651], ["Ce", "4e", 0.4599, 0.2165, 0.9753], ["P", "4e", 0.0048, 0.5996, 0.2581], ["P", "4e", 0.1203, 0.6148, 0.7354], ["P", "4e", 0.3369, 0.6277, 0.1941], ["P", "4e", 0.422, 0.089, 0.6958], ["O", "4e", 0.0771, 0.5142, 0.7883], ["O", "4e", 0.083, 0.1452, 0.898], ["O", "4e", 0.0949, 0.6226, 0.1697], ["O", "4e", 0.1871, 0.6061, 0.4041], ["O", "4e", 0.1995, 0.1645, 0.2919], ["O", "4e", 0.2156, 0.6895, 0.8458], ["O", "4e", 0.3079, 0.5798, 0.7136], ["O", "4e", 0.3153, 0.7103, 0.1045], ["O", "4e", 0.3381, 0.161, 0.583], ["O", "4e", 0.3453, 0.5224, 0.1321], ["O", "4e", 0.3531, 0.1077, 0.7871], ["O", "4e", 0.4794, 0.132, 0.1607]], "relaxed_in": "r²SCAN+U (U = 1 eV on Ce)", "starting_structure": "a calculated one from the Materials Project"}, "ground_state": {"method": "r²SCAN+U", "program": "dft", "energy_above_hull_meV_per_atom": 0, "magnetic_order": "ferromagnetic", "kind_of_order_is_decided_in_this_method": false}, "notes_on_the_results": {"notes": ["What a shell has below the lowest energy that is counted, as in the 2s bands of N, O and F, is left out, so its count can be short. That limit may run through a band here, so the marks and centres of P 3p may depend on it.", "The remaining notes are on the crystal's structure and ground state.", "The magnetic order is undecided, since the lowest states are too close to rank with confidence.", "The electrons with a U may settle in several states, and this is the lowest that a search found in this cell."]}, "run_times": {"this_property": ["r²SCAN+U single point with density of states (72 atoms, 36 k-points, 240-point k-mesh for the density of states, spin-polarised): 15 min on 16 vCPUs (AMD EPYC)."]}}